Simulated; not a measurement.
{"material": "CaAg2", "space_group": "Imma (74)", "method": "Plane-wave PAW DFT in our DFT code, on a perfect, fully ordered crystal, which may really be disordered, or stable only at another pressure or temperature. The main method, r²SCAN, relaxed it at 0 K within its space group, and searched its primitive cell for a lower electronic or magnetic state. Its Fermi surface is in r²SCAN, PBEsol, LAK (the meta-GGA of Lebeda, Aschebrock and Kümmel), HSE06 and r²SCAN with spin–orbit coupling, all from that structure and any moments, with no further search. Spin–orbit coupling is left out unless it's named. The interpolated bands were cut into sheets at a row of energies, for a thermal mean at 295 K, and Chambers's formula was summed over the electrons' semiclassical orbits on them, without magnetic breakdown. Except in any section on phonons, the scattering isn't calculated. Every state is assumed to have either the same mean free path λ or the same relaxation time, whose size then cancels from the weak-field Hall coefficient. In r²SCAN, PBEsol, LAK, HSE06 and r²SCAN with spin–orbit coupling the sheets are the program's coarser ones, since the run with the usual ones failed. The Hall tensors for assumed scattering in r²SCAN, PBEsol, LAK, HSE06 and r²SCAN with spin–orbit coupling, at 295 K, and any bands' parts of them, come instead from further runs, in which our own code summed the weak-field limit of Chambers's formula over the sheets' triangles, with no orbits. Those sheets were cut at the usual accuracy, though in r²SCAN, PBEsol, LAK, HSE06 and r²SCAN with spin–orbit coupling without the program's optional refinement.", "definitions": "The Hall tensor R is that of E = (R B) × J, and is negative for electrons. Its mean is a third of its trace. The Hall density is 1/|eR|, from that mean, and counts the carriers only for a single round pocket. ρλ is the resistivity times an equal path, and its mean is that of the mean conductivity. The Hall mobility is the size of the mean R over the mean resistivity, so in an anisotropic metal it mixes directions. It's left out where the anisotropy is extreme, or puts it above the mobility for every choice of axes. The ballistic conductance is per area of the named plane. x lies along a, y in the plane of a and b, and z at right angles to both.", "tests": "Our tests, as shares of a Hall tensor's largest component (or of 0.5e-10 m³/C, if that is more), for assumed scattering: in the main method, finer meshes and sheets moved about 4,000 metals' tensors at 0 K by a median 0.3%, about one in 100 by over 10%, and the worst by 56%. Our own sum over the triangles stands in for the orbits where the usual sheets failed, where ρλ differs over tenfold between directions, or where the tensors at 0 and 295 K lie very far apart. In PBEsol, VASP with BoltzTraP2 repeated 131 cells of up to 8 atoms within a median 2.5% for equal paths and 5% for equal times, though a tenth were over about 20% off, and the worst 73%. The finer settings moved the mean transverse magnetoresistance at 100 T nm by a median 0.3% of itself and up to 20%, where it's over 0.001%. HSE06's k-mesh is twice as coarse as the others', and neither it nor the phonons' meshes were tested.", "lab_check": "Our Hall coefficients missed their lab check, which was fixed beforehand for equal paths. In 15 nonmagnetic compounds at room temperature, two of them silicides and none an aluminide, the main method's differed from the measured ones by a median 59%, with one sign wrong, and 5 of 14 elements' signs were wrong too. For equal times the compounds' differed by 57%, with no sign wrong. With the phonons' own scattering they differed by 39%, with no sign wrong, in the 14 that gave a value. Most of the measurements are of films or were read off figures, and three doubtful ones were left out. Other studies of three of our worst misses, which we looked for only afterwards, differ from those used by up to tenfold and lie nearer to ours, so these figures may overstate our errors up to twofold.", "series": ["The Ag–Ca system: Hall coefficients", "Crystals in Imma with 4 Ag and 2 X in the primitive cell: Hall coefficients", "Crystals in Imma with 2 Ca and 4 X in the primitive cell: Hall coefficients"], "with_the_phonons'_scattering": "Its phonons weren't calculated, so its stability is unchecked too.", "Hall_coefficient_at_295_K_for_assumed_scattering_1e-10_m3_C": {"r²SCAN": {"equal_mean_free_paths": {"field along a": -7.25, "field along b": -2.0, "field along c": -2.8, "mean": -4.01}, "equal_relaxation_times": {"field along a": -4.69, "field along b": -1.75, "field along c": -1.79, "mean": -2.74}}, "PBEsol": {"equal_mean_free_paths": {"field along a": -6.78, "field along b": -2.01, "field along c": -2.71, "mean": -3.83}, "equal_relaxation_times": {"field along a": -4.57, "field along b": -1.93, "field along c": -1.83, "mean": -2.78}}, "LAK": {"equal_mean_free_paths": {"field along a": -7.26, "field along b": -2.14, "field along c": -2.77, "mean": -4.06}, "equal_relaxation_times": {"field along a": -4.69, "field along b": -2.1, "field along c": -1.87, "mean": -2.88}}, "HSE06": {"equal_mean_free_paths": {"field along a": -6.86, "field along b": -1.99, "field along c": -2.91, "mean": -3.92}, "equal_relaxation_times": {"field along a": -4.52, "field along b": -1.79, "field along c": -1.78, "mean": -2.7}}, "r²SCAN with spin–orbit coupling": {"equal_mean_free_paths": {"field along a": -7.42, "field along b": -2.0, "field along c": -2.77, "mean": -4.07}, "equal_relaxation_times": {"field along a": -4.7, "field along b": -1.87, "field along c": -1.8, "mean": -2.79}}}, "its_mean_for_equal_paths": {"sign": "All 5 methods with a value have it negative, though they share that assumption.", "range_across_methods_1e-10_m3_C": 0.24, "as_percent_of_their_mean_size": 6.0}, "from_that_mean": {"r²SCAN": {"sign": "as of electrons", "Hall_density_1e22_per_cm3": 1.55, "Hall_density_per_atom": 0.358, "Hall_mobility_for_each_nm_of_path_cm2_V_s": 2.64}, "PBEsol": {"sign": "as of electrons", "Hall_density_1e22_per_cm3": 1.63, "Hall_density_per_atom": 0.375, "Hall_mobility_for_each_nm_of_path_cm2_V_s": 2.53}, "LAK": {"sign": "as of electrons", "Hall_density_1e22_per_cm3": 1.54, "Hall_density_per_atom": 0.354, "Hall_mobility_for_each_nm_of_path_cm2_V_s": 2.68}, "HSE06": {"sign": "as of electrons", "Hall_density_1e22_per_cm3": 1.59, "Hall_density_per_atom": 0.367, "Hall_mobility_for_each_nm_of_path_cm2_V_s": 2.66}, "r²SCAN with spin–orbit coupling": {"sign": "as of electrons", "Hall_density_1e22_per_cm3": 1.53, "Hall_density_per_atom": 0.354, "Hall_mobility_for_each_nm_of_path_cm2_V_s": 2.65}}, "by_band_in_r²SCAN_for_equal_paths": {"about": "The bands near the Fermi level, upwards in energy, but for those with next to no part. Two that a screw axis sticks together on a face of the zone count as one.", "bands": [{"percent_of_the_conductivity": 0.2, "part_of_the_mean_Hall_coefficient_1e-10_m3_C": 0.12}, {"percent_of_the_conductivity": 39.7, "part_of_the_mean_Hall_coefficient_1e-10_m3_C": 0.493}, {"percent_of_the_conductivity": 55.5, "part_of_the_mean_Hall_coefficient_1e-10_m3_C": -3.4}, {"percent_of_the_conductivity": 4.6, "part_of_the_mean_Hall_coefficient_1e-10_m3_C": -1.23}]}, "magnetoresistance": {"about": "The rise of the resistivity in a field, in % and to no finer than 0.001, for equal paths. It depends only on the field times the path. A mean is over fields and currents along x, y and z. These values have no lab check.", "transverse_mean": {"r²SCAN": {"100 T nm": 2.5, "1000 T nm": 50.0}, "PBEsol": {"100 T nm": 2.6, "1000 T nm": 50.0}, "LAK": {"100 T nm": 2.6, "1000 T nm": 51.0}, "HSE06": {"100 T nm": 2.6, "1000 T nm": 50.0}, "r²SCAN with spin–orbit coupling": {"100 T nm": 2.4, "1000 T nm": 50.0}}, "longitudinal_mean": {"r²SCAN": {"100 T nm": 1.5, "1000 T nm": 23.0}, "PBEsol": {"100 T nm": 1.6, "1000 T nm": 23.0}, "LAK": {"100 T nm": 1.6, "1000 T nm": 23.0}, "HSE06": {"100 T nm": 1.6, "1000 T nm": 24.0}, "r²SCAN with spin–orbit coupling": {"100 T nm": 1.4, "1000 T nm": 22.0}}, "in_r²SCAN_at_100_T_nm": {"field along x": {"current along x": 1.1, "current along y": 2.3, "current along z": 1.5}, "field along y": {"current along x": 2.3, "current along y": 2.0, "current along z": 3.1}, "field along z": {"current along x": 2.8, "current along y": 3.1, "current along z": 1.5}}}, "Fermi_surface": {"r²SCAN": {"rho_lambda_1e-16_ohm_m2": {"along a": 12.1, "along b": 19.3, "along c": 15.9, "mean": 15.2}, "mean_speed_1e5_m_s": 8.57, "ballistic_conductance_1e15_S_m2": {"(001)": 0.478, "(100)": 0.547, "(010)": 0.414, "(110)": 0.542, "(101)": 0.541, "(011)": 0.444, "(111)": 0.528}}, "PBEsol": {"rho_lambda_1e-16_ohm_m2": {"along a": 12.1, "along b": 19.1, "along c": 15.8, "mean": 15.1}, "mean_speed_1e5_m_s": 8.18, "ballistic_conductance_1e15_S_m2": {"(001)": 0.479, "(100)": 0.548, "(010)": 0.418, "(110)": 0.544, "(101)": 0.542, "(011)": 0.446, "(111)": 0.53}}, "LAK": {"rho_lambda_1e-16_ohm_m2": {"along a": 12.0, "along b": 19.3, "along c": 15.8, "mean": 15.1}, "mean_speed_1e5_m_s": 8.62, "ballistic_conductance_1e15_S_m2": {"(001)": 0.479, "(100)": 0.55, "(010)": 0.414, "(110)": 0.545, "(101)": 0.544, "(011)": 0.446, "(111)": 0.531}}, "HSE06": {"rho_lambda_1e-16_ohm_m2": {"along a": 11.7, "along b": 18.4, "along c": 15.7, "mean": 14.7}, "mean_speed_1e5_m_s": 9.87, "ballistic_conductance_1e15_S_m2": {"(001)": 0.489, "(100)": 0.568, "(010)": 0.434, "(110)": 0.561, "(101)": 0.56, "(011)": 0.457, "(111)": 0.546}}, "r²SCAN with spin–orbit coupling": {"rho_lambda_1e-16_ohm_m2": {"along a": 12.2, "along b": 19.5, "along c": 16.1, "mean": 15.3}, "mean_speed_1e5_m_s": 8.5, "ballistic_conductance_1e15_S_m2": {"(001)": 0.472, "(100)": 0.543, "(010)": 0.41, "(110)": 0.538, "(101)": 0.537, "(011)": 0.44, "(111)": 0.525}}}, "at_0_K": {"Hall_coefficient_1e-10_m3_C": {"r²SCAN": {"equal_mean_free_paths": {"field along a": -7.67, "field along b": -2.0, "field along c": -2.83, "mean": -4.17}, "equal_relaxation_times": {"field along a": -4.85, "field along b": -1.63, "field along c": -1.76, "mean": -2.75}}}, "largest_change_of_a_component_with_finer_meshes_and_sheets_in_r²SCAN": {"equal_mean_free_paths": {"1e-10_m3_C": 0.02, "percent_of_the_largest_component": 0.3}, "equal_relaxation_times": {"1e-10_m3_C": 0.012, "percent_of_the_largest_component": 0.3}}}, "second_code": {"method": "VASP 6.6.1's PBEsol bands on the same structure, interpolated by BoltzTraP2 and summed at 295 K by our own code. That interpolation converges slowly where bands cross, so its values on a coarser mesh are given too.", "Hall_coefficient_1e-10_m3_C_from_6240_distinct_k_points": {"equal_mean_free_paths": {"field along a": -7.32, "field along b": -2.02, "field along c": -2.54, "mean": -3.96}, "equal_relaxation_times": {"field along a": -4.6, "field along b": -1.9, "field along c": -1.85, "mean": -2.79}}, "Hall_coefficient_1e-10_m3_C_from_2700_distinct_k_points": {"equal_mean_free_paths": {"field along a": -7.55, "field along b": -2.05, "field along c": -2.52, "mean": -4.04}, "equal_relaxation_times": {"field along a": -4.66, "field along b": -1.85, "field along c": -1.92, "mean": -2.81}}, "largest_difference_from_dft's_PBEsol_as_percent_of_its_largest_component": {"equal_mean_free_paths": 8.0, "equal_relaxation_times": 0.7}}, "copper_calculated_likewise": {"Hall_coefficient_at_295_K_1e-10_m3_C": {"with_the_phonons'_scattering": {"r²SCAN": -0.399, "PBEsol": -0.389, "RPBE": -0.477}, "equal_mean_free_paths": {"r²SCAN": -0.357, "PBEsol": -0.358, "LAK": -0.35, "HSE06": -0.375}, "equal_relaxation_times": {"r²SCAN": -0.452, "PBEsol": -0.453, "LAK": -0.444, "HSE06": -0.472}}, "transverse_magnetoresistance_at_100_T_nm_percent": {"r²SCAN": 0.027, "PBEsol": 0.027, "LAK": 0.027, "HSE06": 0.028}}, "structure_in_r²SCAN": {"conventional_cell": {"lengths_A": [4.6842, 7.2699, 8.1183], "angles_deg": [90.0, 90.0, 90.0]}, "primitive_vectors_A": [[-2.3421, 3.6349, 4.0591], [2.3421, -3.6349, 4.0591], [2.3421, 3.6349, -4.0591]], "fractional_sites": [["Ca", 0.2964, 0.0464, 0.25], ["Ca", 0.7036, 0.9536, 0.75], ["Ag", 0.714, 0.6624, 0.0516], ["Ag", 0.1108, 0.6624, 0.4484], ["Ag", 0.8892, 0.3376, 0.5516], ["Ag", 0.286, 0.3376, 0.9484]]}, "run_times": ["r²SCAN relaxation of the crystal, with a search for lower electronic states, in our DFT code (6 atoms): 1,495 s on 32 vCPUs (Intel Xeon).", "r²SCAN Fermi sheets at 295 K, with their orbits in a magnetic field, in our DFT code, in which at least one calculation stopped for want of memory: 81 s on 16 vCPUs (AMD EPYC).", "r²SCAN Fermi sheets at 295 K, with their orbits in a magnetic field, in our DFT code (6 atoms): 134 s on 16 vCPUs (AMD EPYC).", "r²SCAN Fermi sheets at 0 K, with their orbits in a magnetic field, in our DFT code, 2 runs (6 atoms): 101 to 223 s each on 16 vCPUs (Intel Xeon).", "PBEsol Fermi sheets at 295 K, with their orbits in a magnetic field, in our DFT code, in which at least one calculation stopped for want of memory: 57 s on 16 vCPUs (Intel Xeon).", "PBEsol Fermi sheets at 295 K, with their orbits in a magnetic field, in our DFT code (6 atoms): 134 s on 16 vCPUs (AMD EPYC).", "LAK Fermi sheets at 295 K, with their orbits in a magnetic field, in our DFT code, in which at least one calculation stopped for want of memory: 110 s on 16 vCPUs (Intel Xeon).", "LAK Fermi sheets at 295 K, with their orbits in a magnetic field, in our DFT code (6 atoms): 107 s on 16 vCPUs (Intel Xeon).", "HSE06 Fermi sheets at 295 K, with their orbits in a magnetic field, in our DFT code, in which at least one calculation stopped for want of memory: 107 s on 16 vCPUs (Intel Xeon).", "HSE06 Fermi sheets at 295 K, with their orbits in a magnetic field, in our DFT code (6 atoms): 229 s on 16 vCPUs (Intel Xeon).", "r²SCAN with spin–orbit coupling Fermi sheets at 295 K, with their orbits in a magnetic field, in our DFT code, in which at least one calculation stopped for want of memory: 152 s on 16 vCPUs (AMD EPYC).", "r²SCAN with spin–orbit coupling Fermi sheets at 295 K, with their orbits in a magnetic field, in our DFT code (6 atoms): 337 s on 16 vCPUs (AMD EPYC).", "r²SCAN Fermi sheets at 295 K, for the sum over their triangles, in our DFT code (6 atoms): 70 s on 16 vCPUs (AMD EPYC).", "PBEsol Fermi sheets at 295 K, for the sum over their triangles, in our DFT code (6 atoms): 165 s on 16 vCPUs (Intel Xeon).", "LAK Fermi sheets at 295 K, for the sum over their triangles, in our DFT code (6 atoms): 80 s on 16 vCPUs (AMD EPYC).", "HSE06 Fermi sheets at 295 K, for the sum over their triangles, in our DFT code, in which at least one calculation stopped for want of memory: 256 s on 16 vCPUs (Intel Xeon).", "HSE06 Fermi sheets at 295 K, for the sum over their triangles, in our DFT code (6 atoms): 257 s on 32 vCPUs (Intel Xeon).", "r²SCAN with spin–orbit coupling Fermi sheets at 295 K, for the sum over their triangles, in our DFT code, in which at least one calculation stopped for want of memory: 141 s on 16 vCPUs (AMD EPYC).", "r²SCAN with spin–orbit coupling Fermi sheets at 295 K, for the sum over their triangles, in our DFT code (6 atoms): 294 s on 32 vCPUs (AMD EPYC)."]}